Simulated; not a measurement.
{"formula": "BaCuGaP2", "space_group": "C2/m", "property": "Bader charges", "method": {"name": "r²SCAN, with Bader's analysis of the density", "program": "our DFT code", "known_error": "In our tests on over 100 crystals, our DFT code's and VASP's mean charges of an element differed by 0.01 e in the median, and by about 0.3 e at most, in perchlorates, where our DFT code's match a calculation with all the electrons."}, "notes": ["Sites are numbered by element in the order of the structure's list, and are given only where an element's atoms differ by 0.05 e or more.", "A Bader charge is not an oxidation state: in a salt it's usually smaller, and in an alloy it also counts how the atoms share the space.", "Our own script averages the atoms' charges, and gives any maximum of the density on a bond between two like atoms of a non-metal or metalloid to those atoms."], "caution": "The crystal's structure or ground state is in some doubt; see the notes after the results.", "structure": {"cell": {"a": 12.306, "b": 4.018, "c": 9.104, "beta": 98.49}, "sites": [["Ba", "4i", 0.1578, 0, 0.1813], ["Cu", "4i", 0.1675, 0, 0.5679], ["Ga", "4i", 0.4438, 0, 0.3247], ["P", "4i", 0.1196, 0, 0.8172], ["P", "4i", 0.369, 0, 0.5644]], "relaxed_in": "r²SCAN", "starting_structure": "a calculated one from the Alexandria database"}, "values": {"mean_charges_e": {"Ba": 1.34, "Cu": 0.24, "Ga": 0.77, "P": -1.18}, "charges_of_unlike_sites_e": {"P1": -1.28, "P2": -1.07}, "mean_basin_volumes_Å3": {"Ba": 28.3, "Cu": 13.4, "Ga": 14.7, "P": 27.4}}, "ground_state": {"method": "r²SCAN", "program": "our DFT code", "energy_above_hull_meV_per_atom": 45, "magnetic_order": "none"}, "notes_on_the_results": {"notes": ["The remaining notes are on the crystal's structure and ground state.", "In r²SCAN, a gap as narrow as this crystal's is often half the real one, or less."]}, "run_times": {"this_property": ["Our DFT code, r²SCAN single point with Bader charges (10 atoms, 180 k-points): 22 s on 4 vCPUs (AMD EPYC)."]}}